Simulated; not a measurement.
{"stack_from_the_bottom_up": "Cu(111) | about 3 H atoms per nm² | Cu(111)", "subject": "The electrical resistance and the adhesion of a join that holds foreign atoms, such as an etch, a precursor or the air leaves, as at the floor of a via in a chip's wiring.", "series": ["Conductors on both sides of about 3 H atoms per nm² (what changes is the conductor)", "H between two crystals of Cu(111) (what changes is its amount)", "About 3 foreign atoms per nm² between two crystals of Cu(111) (what changes is their element)"], "method": {"structure": "Plane-wave PAW r²SCAN in our DFT code, at 0 K, with a smooth cutoff centred on 510 eV and no spin–orbit coupling. The slab has 122 atoms and 66 Å², with vacuum beyond it and a dipole correction. Its crystals share one plane lattice, at which each bulk was relaxed along the normal. Each lead's outer planes keep that bulk's spacing, and the upper ones move as one block. The rest was relaxed with 12 k-points in the plane and 0.2 eV of Gaussian smearing, without spin.", "search": "The learned potentials PET-MAD-XS and PET-MAD proposed forms, in 720 relaxations and short anneals. Those varied each crystal's translation and twin, the foreign atoms' places, and the number of each lead's atoms at its face (by whole formula units), which come from or go to its bulk. 4 of 4 independent searches ended within 0.01 J/m² of PET-MAD's lowest. r²SCAN relaxed 14 forms, and the lowest that kept both leads' crystals whole is given. The faces, their orientation and the repeat were chosen, and the foreign atoms were kept at the join and from forming a gas's molecules, so their loss wasn't tried.", "resistance": "Landauer transmission at zero bias between two semi-infinite perfect crystals, from plane-wave PAW DFT in our DFT code, in r²SCAN, PBEsol and LAK (the meta-GGA of Lebeda, Aschebrock and Kümmel), all on one structure. The junction's potential comes from a slab of 242 atoms, with about 15 Å or more of each crystal, k-points that span 38 Å or more, a Gaussian smearing of 0.1 eV and no search for lower electronic states. The program then solved that slab again with Fermi–Dirac occupations at 300 K, on k-points that it chose for an error of 2% in the resistance (256 inequivalent ones in r²SCAN, where the table of runs counts the first run's). Each crystal's potential comes from a bulk run of its own. The plane waves fade out smoothly around 510 eV in r²SCAN, 480 eV in PBEsol and 570 eV in LAK. The conductance per area, G, is averaged over the electrons' energies at 300 K, with the atoms at rest, and is summed over 522 inequivalent k-points in r²SCAN, which the program refined. With G₁ and G₂ the perfect crystals' ballistic conductances, the specific resistance is 1/G − (1/G₁ + 1/G₂)/2, a formula that takes the arriving electrons' directions to be randomised. 1 fΩ m² is 10⁻¹⁵ Ω m².", "adhesion": "The work of separation is the least that was found for a cut at the join, with the foreign atoms free to take any place on either face, so a fast crack may need more. The leads' atoms only relax after each such move, though that can rebuild a face. None comes from or goes to the bulk on parting, so the faces keep any vacancies of the join. The potentials relaxed 693 partings, and r²SCAN their best 6. Those came from two independent searches, whose works agreed within 0.01 J/m². They tried other places for the foreign atoms only in cuts that ran among them or within about a plane of the nearest, though then from any depth, and only relaxed the other cuts. Each half keeps the stack's plane lattice, and was shaken and relaxed by r²SCAN, with no other search for reconstructions. The energies are single points with 28 k-points and 0.15 eV of smearing, extrapolated to none, each with a search for lower electronic states, which tries other magnetic orders in r²SCAN only. PBEsol and RPBE use r²SCAN's structures, scaled evenly to their own mean volume of the two leads."}, "checks_and_errors": {"resistance": "This method missed its lab check. On sharp joins of 27 pairs of elemental metals, the main method differed from the resistances measured in cold, mostly sputtered multilayers by a factor of 1.8 on average, with 16 too high, and several off by over threefold. A magnet counted by a quarter of the sum of its two spins' resistances. Without the 4 pairs that mix most in those samples the mean factor was 1.6. Where two pairs' measurements differ by over 75%, it ordered them rightly 83% of the time. Through a layer of h-BN it was many orders of magnitude under the one measurement, whose transferred sheet may not have been in clean contact. We found no usable measurement for a conducting liner, a residue or a compound's join. As a second code, SIESTA with TBtrans repeated 88 of our smaller junctions in PBEsol, on the same structures and by the same formula. Of those, 53 had a liner or residue, and 81 were drawn at random. It gave no result on 2 more. It hadn't finished 2 more. Our DFT code's whole resistance differed from SIESTA's by a median 1.9%, and by at most 17%.", "adhesion": "Works of adhesion missed our lab check, on 12 similar pairs, nearly all with Cu. Clean cells at 0 K differed from the measurements, most of which were made hot, by 99% of their size on average (10 too high).", "our_tests_of_these_stacks": "In 12 stacks, longer leads with refined k-points moved the resistance by under 4%, but by 9% through graphene. In eight, denser k-points moved the work by under 1%. The structure is far less sure. Nearly tied forms have differed twofold in resistance. In ten such joins a repeat of 1.6 to 2 times the area, with nearly the same amount, changed the resistance by a median 11% and by up to 33%. It changed the work by a median 11% and by up to 43%, except that the weakest join's doubled. Those changes include any misses of the searches. In 12 drawn at random, a search of twice the effort from another seed ended over 0.01 J/m² lower twice and higher twice, by up to 0.09 J/m² (about 4% of a typical work). ", "limits": "A join with foreign atoms is in the lowest form that was found with the conductors' faces free to rearrange, and not as a process would leave it. Leads of one conductor are aligned or twinned, so their clean join has no ordinary grain boundary and little or no resistance, whereas two conductors' has its own. The repeat is too small for wide islands. Semilocal functionals can make an oxide or a halide conduct too well."}, "layers_in_r²SCAN": {"lower Cu": {"crystal": "fcc", "surface_cells": 12, "principal_strains_in_the_plane_percent": [0.0, 0.0], "strain_along_the_normal_percent": 0.0}, "H": {"atoms": {"H": 2}, "atoms_per_nm2": 3.0, "range_of_their_heights_A": 0.0}, "upper Cu": {"crystal": "fcc", "surface_cells": 12, "principal_strains_in_the_plane_percent": [0.0, 0.0], "strain_along_the_normal_percent": 0.0, "least_angle_between_its_closest_rows_and_those_of_the_crystal_below_deg": 0, "orientation": "the lower lead's"}, "the_conductor's_atoms_at_the_join_beyond_two_perfect_faces": 0}, "resistance": {"by_method": {"r²SCAN": {"specific_resistance_fOhm_m2": 0.0769, "conductance_per_fOhm_m2": 1.028, "perfect_crystal's_ballistic_conductance_per_fOhm_m2": 1.12, "percent_of_channels_reflected": 7.9, "program's_estimate_of_the_k_sum's_error_in_the_conductance_percent": 0.5}, "PBEsol": {"specific_resistance_fOhm_m2": 0.0709, "conductance_per_fOhm_m2": 1.033, "perfect_crystal's_ballistic_conductance_per_fOhm_m2": 1.12, "percent_of_channels_reflected": 7.33, "program's_estimate_of_the_k_sum's_error_in_the_conductance_percent": 0.5}, "LAK": {"specific_resistance_fOhm_m2": 0.0808, "conductance_per_fOhm_m2": 1.023, "perfect_crystal's_ballistic_conductance_per_fOhm_m2": 1.12, "percent_of_channels_reflected": 8.27, "program's_estimate_of_the_k_sum's_error_in_the_conductance_percent": 0.5}}, "range_across_methods_as_percent_of_their_mean": 13.0, "what_it_adds_to_a_via_of_10_by_10_nm_in_r²SCAN_ohm": 0.769}, "adhesion": {"the weakest cut": {"work_of_separation_J_m2": {"r²SCAN": 2.77, "PBEsol": 2.96, "RPBE": 1.95}, "H_atoms_on_each_half": {"lower": 0, "upper": 2}, "outer_layers_of_each_relaxed_half_ending_at_its_face": {"lower": "12 Cu / 12 Cu / 12 Cu", "upper": "12 Cu / 12 Cu / 2 H"}, "work_functions_of_the_parted_faces_in_r²SCAN_eV": {"lower half": 4.85, "upper half": 4.85}}}, "other_low_forms": [{"r²SCAN_energy_over_the_given_form_J_m2": 0.001, "r²SCAN_specific_resistance_fOhm_m2": 0.0773}, {"upper_lead's_orientation": "turned by 180° about the normal from the given form's", "r²SCAN_energy_over_the_given_form_J_m2": 0.013, "r²SCAN_specific_resistance_fOhm_m2": 0.0855}], "bonds_and_charges_in_r²SCAN": {"H": {"its_atoms": {"H": {"atoms": 2, "mean_bader_charge_e": -0.28}}, "their_neighbours": {"H-Cu": {"shortest_A": 1.82, "within_1.96_A": {"for_each_atom": 6.0, "mean_A": 1.83}}}, "the_leads'_atoms_that_it_touches_beyond_that_range": {"Cu": {"atoms": 12, "mean_bader_charge_e": 0.05}}}, "the leads' deeper relaxed planes": {"lower Cu": {"Cu": {"atoms": 24, "mean_bader_charge_e": 0.0}}, "upper Cu": {"Cu": {"atoms": 24, "mean_bader_charge_e": 0.0}}}, "net_bader_charge_e_per_nm2": {"H": -0.8}}, "notes": ["From the bottom up, the repeat's layers of atoms around the H are 12 Cu / 12 Cu / 2 H / 12 Cu / 12 Cu, with 2.1, 1.1, 1.1 and 2.1 Å between their mean heights. The plane there that the fewest bonds between the leads' atoms cross has 100% as many as in the lower crystal, counting a bond as fading from 2.6 to 2.91 Å."], "structure": {"about": "The relaxed slab. Its first 24 atoms and its next 24 are perfect crystal, which the lower and the upper lead continue.", "cell_A": [[8.7588, 0.0, 0.0], [-4.3794, 7.5854, 0.0], [0.0, 0.0, 32.0]], "atoms_A": [["Cu", -2.92, 5.057, 8.564], ["Cu", 1.46, 0.0, 8.564], ["Cu", 1.46, 2.528, 8.564], ["Cu", 1.46, 5.057, 8.564], ["Cu", 5.839, 0.0, 8.564], ["Cu", 5.839, 2.528, 8.564], ["Cu", -0.73, 3.793, 8.564], ["Cu", -0.73, 6.321, 8.564], ["Cu", 3.65, 1.264, 8.564], ["Cu", 3.65, 3.793, 8.564], ["Cu", 3.65, 6.321, 8.564], ["Cu", -0.73, 1.264, 8.564], ["Cu", -3.65, 6.321, 6.5], ["Cu", 0.73, 1.264, 6.5], ["Cu", 0.73, 3.793, 6.5], ["Cu", 0.73, 6.321, 6.5], ["Cu", 5.109, 1.264, 6.5], ["Cu", 5.109, 3.793, 6.5], ["Cu", -1.46, 5.057, 6.5], ["Cu", 2.92, 0.0, 6.5], ["Cu", 2.92, 2.528, 6.5], ["Cu", 2.92, 5.057, 6.5], ["Cu", 7.299, 0.0, 6.5], ["Cu", -1.46, 2.528, 6.5], ["Cu", 6.598, 1.269, 23.052], ["Cu", -2.16, 3.797, 23.052], ["Cu", -2.16, 6.326, 23.052], ["Cu", 2.219, 1.269, 23.052], ["Cu", 2.219, 3.797, 23.052], ["Cu", 2.219, 6.326, 23.052], ["Cu", 0.029, 0.005, 23.052], ["Cu", 0.029, 2.533, 23.052], ["Cu", 0.029, 5.061, 23.052], ["Cu", 4.409, 0.005, 23.052], ["Cu", 4.409, 2.533, 23.052], ["Cu", 4.409, 5.061, 23.052], ["Cu", 7.328, 0.005, 25.116], ["Cu", -1.43, 2.533, 25.116], ["Cu", -1.43, 5.061, 25.116], ["Cu", 2.949, 0.005, 25.116], ["Cu", 2.949, 2.533, 25.116], ["Cu", 2.949, 5.061, 25.116], ["Cu", -3.62, 6.326, 25.116], ["Cu", 0.759, 1.269, 25.116], ["Cu", 0.759, 3.797, 25.116], ["Cu", 0.759, 6.326, 25.116], ["Cu", 5.139, 1.269, 25.116], ["Cu", 5.139, 3.797, 25.116], ["Cu", -0.704, 1.266, 14.764], ["Cu", -0.712, 3.787, 14.77], ["Cu", -0.723, 6.312, 14.764], ["Cu", 3.629, 1.268, 14.747], ["Cu", 3.668, 3.784, 14.738], ["Cu", 3.678, 6.354, 14.746], ["Cu", 1.477, -0.006, 14.77], ["Cu", 1.467, 2.52, 14.764], ["Cu", 1.439, 5.06, 14.747], ["Cu", 1.479, 7.576, 14.738], ["Cu", 5.867, 2.561, 14.746], ["Cu", -2.893, 5.059, 14.764], ["Cu", -1.445, 2.526, 12.691], ["Cu", -1.445, 5.053, 12.688], ["Cu", 2.933, -0.003, 12.691], ["Cu", 2.929, 2.532, 12.686], ["Cu", 2.929, 5.062, 12.671], ["Cu", 7.31, 0.005, 12.686], ["Cu", 0.745, 1.26, 12.688], ["Cu", 0.744, 3.79, 12.691], ["Cu", 0.739, 6.324, 12.686], ["Cu", 5.119, 1.269, 12.672], ["Cu", 5.121, 3.797, 12.686], ["Cu", -3.634, 6.319, 12.691], ["Cu", -2.182, 3.792, 10.624], ["Cu", -2.181, 6.321, 10.626], ["Cu", 2.199, 1.263, 10.624], ["Cu", 2.197, 3.792, 10.62], ["Cu", 2.196, 6.324, 10.618], ["Cu", 6.579, 1.265, 10.62], ["Cu", 0.009, 2.528, 10.626], ["Cu", 0.009, 5.056, 10.624], ["Cu", 4.386, -0.001, 10.62], ["Cu", 4.386, 2.532, 10.618], ["Cu", 4.389, 5.058, 10.62], ["Cu", 0.008, -0.001, 10.624], ["Cu", 4.429, 5.058, 16.869], ["Cu", 0.021, 0.013, 16.852], ["Cu", 0.011, 2.539, 16.846], ["Cu", 0.002, 5.059, 16.853], ["Cu", 0.0, 7.557, 16.87], ["Cu", 4.389, 2.542, 16.879], ["Cu", -2.168, 3.806, 16.852], ["Cu", -2.179, 6.331, 16.846], ["Cu", 2.192, 1.266, 16.853], ["Cu", 2.19, 3.765, 16.87], ["Cu", 2.199, 6.334, 16.879], ["Cu", 6.618, 1.265, 16.869], ["Cu", 5.128, 3.794, 18.93], ["Cu", -3.635, 6.328, 18.925], ["Cu", 0.744, 1.273, 18.928], ["Cu", 0.743, 3.799, 18.925], ["Cu", 0.747, 6.321, 18.93], ["Cu", 5.128, 1.263, 18.945], ["Cu", -1.445, 2.536, 18.925], ["Cu", -1.446, 5.065, 18.928], ["Cu", 2.933, 0.007, 18.925], ["Cu", 2.937, 2.528, 18.93], ["Cu", 2.939, 5.056, 18.945], ["Cu", 7.318, 0.001, 18.93], ["Cu", 5.861, 2.534, 20.997], ["Cu", -2.9, 5.062, 20.993], ["Cu", 1.48, 0.005, 20.99], ["Cu", 1.481, 2.534, 20.992], ["Cu", 1.479, 5.06, 20.997], ["Cu", 5.862, 0.001, 20.999], ["Cu", -0.71, 1.27, 20.993], ["Cu", -0.71, 3.798, 20.99], ["Cu", -0.709, 6.327, 20.992], ["Cu", 3.669, 1.268, 20.997], ["Cu", 3.672, 3.794, 20.999], ["Cu", 3.672, 6.326, 20.997], ["H", 5.123, 1.266, 15.808], ["H", 2.934, 5.059, 15.808]]}, "run_times": ["r²SCAN relaxation of a bulk crystal, in our DFT code (1 atoms): 4 s on 8 vCPUs (AMD EPYC).", "r²SCAN relaxation of the bulk crystals on their common plane lattice, in our DFT code (1 atoms): 7 s on 8 vCPUs (AMD EPYC).", "search for the stack's forms with the learned potentials PET-MAD-XS and PET-MAD, 4 runs (122 atoms): 1,009 to 1,582 s each on 16 vCPUs (AMD EPYC).", "r²SCAN relaxation of the stack, in our DFT code, 14 runs (120 to 122 atoms): 280 to 1,345 s each on 16 vCPUs (AMD EPYC, Intel Xeon).", "r²SCAN single point of a strained bulk crystal, in our DFT code (1 atoms): 9 s on 16 vCPUs (AMD EPYC).", "r²SCAN single point, in our DFT code, 3 runs (122 atoms): 1,119 to 1,385 s each on 32 vCPUs (AMD EPYC, Intel Xeon).", "search for the weakest cut with the learned potentials PET-MAD-XS and PET-MAD, 2 runs (122 atoms): 119 to 233 s each on 16 vCPUs (AMD EPYC).", "r²SCAN relaxation of one of the parted halves, in our DFT code, 12 runs (60 to 62 atoms): 53 to 295 s each on 16 vCPUs (AMD EPYC, Intel Xeon).", "r²SCAN single point, in our DFT code, 2 runs (60 to 62 atoms): 1,131 to 2,406 s each on 16 vCPUs (Intel Xeon).", "PBEsol relaxation of a bulk crystal, in our DFT code (1 atoms): 6 s on 8 vCPUs (AMD EPYC).", "PBEsol single point, in our DFT code, 2 runs (60 to 62 atoms): 292 to 374 s each on 16 vCPUs (AMD EPYC).", "RPBE relaxation of a bulk crystal, in our DFT code (1 atoms): 6 s on 8 vCPUs (AMD EPYC).", "RPBE single point, in our DFT code, 2 runs (60 to 62 atoms): 383 to 2,140 s each on 16 vCPUs (AMD EPYC, Intel Xeon).", "PBEsol single point, in our DFT code (122 atoms): 27 s on one H100.", "RPBE single point, in our DFT code (122 atoms): 37 s on one H100.", "r²SCAN transmission in our DFT code, 2 runs (242 atoms): 1,374 to 1,795 s each on 32 vCPUs (AMD EPYC, Intel Xeon).", "r²SCAN transmission in our DFT code, 4 runs (242 atoms): 117 to 3,769 s each on one H100.", "PBEsol transmission in our DFT code, 2 runs (242 atoms): 100 to 3,041 s each on one H100.", "LAK transmission in our DFT code, 2 runs (242 atoms): 177 to 4,696 s each on one H100."]}